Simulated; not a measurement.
{"formula": "Ba5Bi2O10", "space_group": "Cc", "property": "relaxed structure and formation energy", "method": {"name": "r²SCAN", "program": "dft", "known_error": "On oxides and halides in our tests, it missed measured formation enthalpies by 0.07 eV per atom and volumes by 1% on average. Its competing phases and elements may have used any of our builds. Put on one zero, their energies agreed within 0.13 meV per atom in nine of ten, but about one magnetic run in fifty ended in another state."}, "notes": ["The values with spin–orbit coupling rest on a further run, with no atom moved. All the others leave it out. In our tests on four compounds of Pb, formation energies lay 0.12 eV per atom below measured enthalpies on average without the coupling, and 0.03 below with it.", "The hull is built from a list of measured and predicted phases of these elements, in the same method. Most of those were relaxed by a learned potential and then loosely by DFT, which in a few left the potential's cell as it was.", "Without spin–orbit coupling, which lowers free atoms of Tl, Pb, Bi and Po, the cohesive energy is too high.", "A label such as Ba1 counts that element's sites, in the structure's order.", "The formation energy is relative to bcc Ba, rhombohedral Bi and O₂ molecules.", "Our list of phases has no other structure of this formula, so none was compared.", "The gap in r²SCAN is typically 20 to 30% too narrow, by our tests."], "caution": "Some of these results are doubtful; see the notes after them.", "values": {"formation_energy_eV_per_atom": -2.218, "energy_above_hull_meV_per_atom": 5, "cohesive_energy_eV_per_atom": 4.76, "band_gap_eV": 1.87, "gap_is_direct": false, "least_direct_gap_eV": 1.92, "density_g_per_cm3": 6.69, "volume_Å3_per_atom": 18.46, "magnetic_order": "none", "formation_energy_with_spin_orbit_eV_per_atom": -2.167, "band_gap_with_spin_orbit_eV": 1.89, "least_direct_gap_with_spin_orbit_eV": 1.95, "dimensions_of_bonding": 3, "is_polar": true, "nearest_neighbours_Å": {"Bi–O": 2.05, "Ba–O": 2.5}, "neighbours": {"Ba1 and Ba2": "8 O at 2.51 to 3.34 Å [1 more O at 3.48 to 3.55 Å]", "Ba3 and Ba4": "6 O at 2.50 to 2.97 Å [1 more O at 3.57 Å]", "Ba5": "11 O at 2.75 to 3.48 Å [1 more O at 3.65 Å]", "Bi1 and Bi2": "6 O at 2.05 to 2.24 Å [BiO₆ octahedron, angles 77 to 99°]", "O1, O4 and O6": "1 Bi at 2.05 to 2.06 Å and 3 Ba at 2.50 to 2.82 Å", "O2": "1 Bi at 2.06 Å and 4 Ba (3 at 2.61 to 2.87 and 1 at 3.44 Å)", "O3 and O10": "2 Bi at 2.17 to 2.24 Å (86° apart) and 4 Ba (2 at 2.80 to 2.90 and 2 at 3.28 to 3.48 Å)", "O5 and O9": "1 Bi at 2.05 Å and 5 Ba at 2.66 to 3.36 Å", "O7": "2 Bi at 2.19 and 2.21 Å (87° apart) and 4 Ba at 2.82 to 3.47 Å", "O8": "4 Ba at 2.51 to 2.67 Å"}, "shortest_distances_of_other_pairs_Å": {"Bi–Bi": 3.02, "Ba–Bi": 3.54, "Ba–Ba": 3.55}, "lowest_mixture_of_other_formulas": [{"formula": "Ba4Bi2O9", "space_group": "P-1", "share_of_atoms": 0.882, "formation_energy_eV_per_atom": -2.152, "structure_is_by_analogy": true}, {"formula": "BaO", "space_group": "Fm-3m", "share_of_atoms": 0.118, "formation_energy_eV_per_atom": -2.759, "structure_is_from": "the Materials Project"}], "energy_above_that_mixture_meV_per_atom": 5}, "structure": {"cell": {"a": 6.254, "b": 10.869, "c": 18.474, "beta": 88.55}, "sites": [["Ba", "4a", 0, 0.0088, 0], ["Ba", "4a", 0.0223, 0.0145, 0.7442], ["Ba", "4a", 0.0226, 0.3175, 0.8951], ["Ba", "4a", 0.0475, 0.3409, 0.3507], ["Ba", "4a", 0.505, 0.1685, 0.6235], ["Bi", "4a", 0.0241, 0.3473, 0.7042], ["Bi", "4a", 0.4951, 0.1716, 0.0416], ["O", "4a", 0.0899, 0.4811, 0.2439], ["O", "4a", 0.182, 0.2136, 0.4779], ["O", "4a", 0.2532, 0.3829, 0.6112], ["O", "4a", 0.2119, 0.2353, 0.0032], ["O", "4a", 0.2562, 0.2541, 0.7586], ["O", "4a", 0.2699, 0.1843, 0.2745], ["O", "4a", 0.3157, 0.067, 0.1256], ["O", "4a", 0.4463, 0.4184, 0.3729], ["O", "4a", 0.5182, 0.0174, 0.9781], ["O", "4a", 0.4655, 0.3077, 0.132]], "relaxed_in": "r²SCAN", "before_relaxation": {"source": "a guess, made by putting other elements into another crystal's structure, and relaxing or resizing it with learned potentials", "space_group": "Cc", "cell": {"a": 6.252, "b": 10.908, "c": 18.428, "beta": 90.16}, "sites": [["Ba", "4a", 0, 0.0095, 0], ["Ba", "4a", 0.0017, 0.0174, 0.7472], ["Ba", "4a", 0.0126, 0.3279, 0.8968], ["Ba", "4a", 0.0352, 0.3287, 0.3499], ["Ba", "4a", 0.4897, 0.1757, 0.6206], ["Bi", "4a", 0.0094, 0.3592, 0.7057], ["Bi", "4a", 0.4927, 0.1775, 0.0429], ["O", "4a", 0.0396, 0.4624, 0.2399], ["O", "4a", 0.2153, 0.2145, 0.4918], ["O", "4a", 0.2325, 0.4051, 0.6128], ["O", "4a", 0.2428, 0.2801, 0.0042], ["O", "4a", 0.2564, 0.2943, 0.7684], ["O", "4a", 0.2599, 0.1787, 0.274], ["O", "4a", 0.2857, 0.0816, 0.1195], ["O", "4a", 0.4352, 0.4112, 0.3741], ["O", "4a", 0.4682, 0.0354, 0.9704], ["O", "4a", 0.4953, 0.3039, 0.1401]]}}, "notes_on_the_results": {"notes": ["DFT reaches this structure both by itself and after a learned potential has taken the relaxation's first steps. No distortion of lower symmetry was looked for, except any that an order of spins or orbitals brings, so the crystal may be unstable against one.", "The crystal's relaxation moved far from the starting structure.", "Through its 6 to 11 O, each Ba shares faces with 1 to 7 Ba and 0 to 5 Bi, edges with 1 to 4 Ba and 1 to 2 Bi, and corners with 6 to 9 Ba and 0 to 3 Bi. Through its 6 O, Bi1 shares faces with 3 Ba and 1 Bi, edges with 4 Ba, and corners with 6 Ba. Through its 6 O, Bi2 shares faces with 4 Ba and 1 Bi, edges with 3 Ba, and corners with 6 Ba.", "No moments survive from a start with parallel spins.", "The band gap is indirect, from a point near k = (0.33, 0.98, −0.23) to Γ. The least direct gap lies at Γ. Here k is in the reciprocal axes of the conventional cell."]}, "run_times": {"relaxation_and_ground_state": ["The learned potential PET-MAD, first guess at the structure, which DFT may not use (34 atoms): 15 s on 4 vCPUs (AMD EPYC).", "r²SCAN single point, 3 runs (34 atoms): from 18 s (16 k-points, spin-polarised) to 35 s (75 k-points) on 16 vCPUs (AMD EPYC), summing to 72 s.", "r²SCAN single point (34 atoms, 12 k-points): 19 s on 4 vCPUs (AMD EPYC).", "r²SCAN relaxation, 2 runs (34 atoms): 24 s (12 k-points, 7 steps) and 25 s (16 k-points, 6 steps) on 16 vCPUs (AMD EPYC).", "r²SCAN single point with band energies, 2 runs (34 atoms, 16 k-points): 30 s (bands at 22 k-points) and 65 s (bands at 69 k-points) on 16 vCPUs (AMD EPYC).", "r²SCAN+SOC single point with band energies (34 atoms, 12 k-points, bands at 13 k-points): 58 s on 16 vCPUs (AMD EPYC).", "Together these used 75 vCPU-minutes."]}}